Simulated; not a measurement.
{"formula": "Rb2Mg5Pb3", "space_group": "I4/mmm", "property": "optical response and colour of a metal", "method": {"name": "r²SCAN", "program": "dft", "known_error": "In our tests on 21 metals, its reflectance near 633 nm missed the measured one by 4 percentage points in the median, but by 19 to 28 in copper, TiN and AuAl₂, and in an earlier test by 38 in VN."}, "notes": ["The spectrum is that of independent particles, without local fields or spin–orbit coupling. The free electrons' damping isn't calculated, but taken as 0.1 eV. The transitions between bands are smeared by 0.1 eV, and their lifetimes, which would smooth peaks and dips, are left out.", "A reflectance is a flat surface's at normal incidence, and the colour is that of its mirror reflection in daylight. They and ε are means over polarisations. The film is free-standing and has that mean ε, and the sunlight is AM1.5G. The sphere is far smaller than the wavelength, and a value for a range is a mean over photon energy. The dip is the lowest clear local minimum from 390 to 750 nm, and its place is only rough.", "The lowest plasmon is taken as the first energy at which ε₁ rises through zero with an ε₂ under 2, or under 5 if that zero is sharp. The strongest peak of energy loss can lie far higher. Over 8 eV ε₁ often grazes zero, so the plasmon can be many eV wide, and another zero could have counted. Its energy hasn't been tested against measurement."], "structure": {"cell": {"a": 5.083, "c": 24.177}, "sites": [["Rb", "4e", 0, 0, 0.3027], ["Mg", "2a", 0, 0, 0], ["Mg", "8g", 0, 0.5, 0.0759], ["Pb", "2b", 0, 0, 0.5], ["Pb", "4e", 0, 0, 0.1378]], "relaxed_in": "r²SCAN", "starting_structure": "a calculated one, made by putting other elements into a structure from the Materials Project or the Crystallography Open Database and relaxing it with the learned potential PET-OMat"}, "values": {"unscreened_plasma_energy_of_free_electrons_eV": 2.01, "least_unscreened_plasma_energy_over_polarisations_eV": 0.5, "polarisation_of_plasmon_and_onset": "across c", "lowest_plasmon_eV": 9.58, "interband_onset_eV": null, "reflectance_percent": {"450 nm": 56, "550 nm": 57, "633 nm": 54, "650 nm": 53}, "permittivity_at_633_nm": {"ε1": 12, "ε2": 24}, "dip_in_reflectance": {"wavelength_nm": 460, "reflectance_percent": 55}, "interband_ε2": {"0.5 eV": 7.7, "0.75 eV": 7.9, "1 eV": 9.2, "1.25 eV": 11, "1.5 eV": 17, "2 eV": 24, "3 eV": 20, "5 eV": 1.6}, "colour_CIELAB": {"L*": 80, "a*": -3, "b*": 0, "C*": 3}, "sunlight_absorbed_by_an_opaque_piece_percent": 49, "daylight_through_a_10_nm_film_percent": 16, "width_of_hyperbolic_range_eV": 0.18, "absorption_of_a_small_sphere_in_water_um2_per_um3": {"400 to 700 nm": 10, "700 to 1350 nm": 2.8}, "mean_interband_ε2_from_800_to_2500_nm": 10}, "ground_state": {"method": "r²SCAN", "program": "dft", "energy_above_hull_meV_per_atom": 0, "magnetic_order": "none"}, "notes_on_the_results": {"notes": ["The free electrons' plasma energy is 2.01 eV (2.4 across c and 0.5 along c). The plasmon is given for light polarised across c, where the crystal conducts best. That polarisation's ε₁ first rises through zero at 0.64 eV, but with an ε₂ of 13 that is too damped to count as a plasmon. The lowest zero that is sharp, or has little loss, is the plasmon at 9.58 eV.", "Up to 8 eV, the mean ε₂ of the transitions between bands has a local peak of 29 at 2.2 eV. For light polarised across c, the ε₂ of the transitions between bands is already over 1 at 0.3 eV, the lowest energy that is looked at, so no onset is given. A clear window, in which it stays under 1 just above the plasmon, is looked for only where the plasmon lies under 5 eV.", "At 633 nm, depending on the polarisation, it reflects 55% across c and 51% along c, a contrast of 4 points.", "The absorption of a small sphere of it in water has no strong, clear peak between 0.5 and 5 eV, but rises to 302 μm² per μm³ by 5 eV. The sphere's plasmon needs ε₁ near −3.5 and a small ε₂.", "From 0.3 eV, the lowest energy that is looked at, to 0.48 eV the crystal is hyperbolic: ε₁ is negative for one polarisation and positive for another, and in both larger in size than ε₂. The loss matters least at 0.36 eV, where ε is −50 + 29i across c and 16 + 3.4i along c. Its upper end is set by the negative ε₁, and just beyond it ε is −15 + 15i across c.", "The remaining notes are on the crystal's structure and ground state.", "Spin–orbit coupling takes the ground state's density of states at the Fermi level from 0.38 to 0.25 per eV per atom."]}, "run_times": {"this_property": ["r²SCAN single point with independent-particle optics (10 atoms, 243 k-points, 140 bands, k·p interpolation between the k-points): 1.9 min on 4 vCPUs (Intel Xeon)."]}}